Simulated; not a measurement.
{"formula": "Sr2Mn(CO3)F5", "space_group": "P2_1/c", "property": "refractive index and optical absorption", "method": {"name": "r²SCAN+U by independent particles, moved to HSE06's gap, without excitons, local fields, phonons or spin–orbit coupling", "program": "dft", "known_error": "We have no test on magnets, and in our tests on 54 other crystals with direct gaps over 1.2 eV, it missed the refractive index measured below the gap by 3% on average."}, "notes": ["The onsets share the error of HSE06's gap. In our tests on 44 magnetic insulators of 3d metals, HSE06 missed the measured gap, mostly an edge of absorption, by 0.7 eV on average, and was usually too wide.", "Coordinates of k are in the reciprocal axes of the conventional cell.", "The remaining notes are on the crystal's structure and ground state.", "In our tests on five chlorides and bromides, the gap in r²SCAN with a U was up to 1.5 eV too narrow. We have tested no fluoride, whose gap may be several eV too narrow.", "r²SCAN+U can choose the wrong magnetic order, or give one to a crystal that really has none."], "caution": "Some of these results are doubtful; see the notes after them.", "values": {"refractive_index_at_long_wavelengths": 1.58, "electronic_permittivity": 2.5, "refractive_index_at_589_nm": 1.6, "refractive_index_at_589_nm_by_polarisation": {"along b": 1.51, "at 32° from c": 1.58, "at 49° from a": 1.7}, "birefringence_at_long_wavelengths": 0.167, "birefringence_at_589_nm": 0.19, "abbe_number": 36, "onset_of_direct_absorption_at_1_per_μm_eV": 3.48, "onset_above_band_gap_eV": 0.12, "onset_of_direct_absorption_at_10_per_μm_eV": 4.38, "direct_absorption_at_589_nm_per_μm": 0, "efficiency_of_an_ideal_solar_cell_0.5_μm_thick_by_direct_absorption_percent": 1.1}, "structure": {"cell": {"a": 5.539, "b": 8.881, "c": 13.715, "beta": 106.89}, "sites": [["Sr", "4e", 0.1965, 0.1441, 0.4118], ["Sr", "4e", 0.1929, 0.6097, 0.4031], ["Mn", "4e", 0.3094, 0.1249, 0.6705], ["C", "4e", 0.3184, 0.621, 0.64], ["O", "4e", 0.0862, 0.62, 0.5864], ["O", "4e", 0.3631, 0.6233, 0.7387], ["O", "4e", 0.495, 0.6197, 0.598], ["F", "4e", 0.0156, 0.6276, 0.9296], ["F", "4e", 0.1653, 0.5537, 0.2281], ["F", "4e", 0.1902, 0.2171, 0.2348], ["F", "4e", 0.3921, 0.2136, 0.0732], ["F", "4e", 0.4128, 0.5133, 0.084]], "relaxed_in": "r²SCAN+U (U = 1.7 eV on Mn)", "starting_structure": "a calculated one from the Materials Project"}, "ground_state": {"method": "r²SCAN+U", "program": "dft", "energy_above_hull_meV_per_atom": 10, "magnetic_order": "ferromagnetic", "kind_of_order_is_decided_in_this_method": false}, "notes_on_the_results": {"notes": ["Every transition is moved up by 1.76 eV, which makes the least direct gap 3.44 eV, as in HSE06. The band gap in HSE06 is 3.36 eV, and without phonons nothing is absorbed between the two.", "The transition across r²SCAN+U's least direct gap, at a point near k = (0.28, 0, 0.12), is forbidden or nearly so: its Kane energy 2|p|²/m is under 0.01 eV. No transition at that point up to 3.0 eV higher has a mean Kane energy of 1 eV.", "The polarisations' onsets lie close together: their spread, from where one reaches 1 per μm to where all do, is 0.05 eV.", "Up to 10 eV, the mean ε₂, smoothed by 0.1 eV, has 6 peaks, of which the lowest in energy and the most prominent are 0.30 at 3.6 eV, 0.95 at 4.5 eV, 0.84 at 6.1 eV and 0.98 at 7.8 eV.", "The shift exceeds the gap that it corrects, so the strength of the absorption near the edge is uncertain. Where that absorption is strong, the index is uncertain too, even at long wavelengths. In a magnet one shift for all transitions is crude, and those within an ion's own shell, which colour many such crystals, are missing.", "The remaining notes are on the crystal's structure and ground state.", "The magnetic order is undecided, since the lowest states are too close to rank with confidence.", "The gap depends on the order: in r²SCAN+U and on the same k-points, another state, with opposed spins and no net moment, has a gap that is 0.11 eV wider."]}, "run_times": {"this_property": ["HSE06 single point with band energies (48 atoms, 16 k-points, bands at 5 k-points, spin-polarised): 81 s on 32 vCPUs (AMD EPYC).", "r²SCAN+U single point with independent-particle optics (48 atoms, 72 k-points, 36-point k-mesh for the optics, 392 bands, k·p interpolation between the k-points, spin-polarised): 3.3 min on 16 vCPUs (AMD EPYC).", "r²SCAN+U single point with independent-particle optics (48 atoms, 72 k-points, 1 k-point for the optics, 127 empty bands, spin-polarised): 2.8 min on 16 vCPUs (AMD EPYC).", "Together these used 2.3 vCPU-hours."]}}